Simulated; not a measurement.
{"formula": "CaSiO3", "space_group": "P-1", "property": "point defect", "of": {"defect": "Si vacancy", "site": ["Si", "2i", 0.2704, 0.7737, 0.9844]}, "method": {"name": "r²SCAN supercell at one k-point, searched from several starting structures in PBEsol, corrected for its size, and set against HSE06's band edges, with the energies of the states that are stable or nearly so from a larger supercell of 180 atoms", "program": "VASP 6.6.1, with our DFT code for the band edges and the permittivity, and pydefect 0.10.1 for the correction", "known_error": "This sort of defect wasn't checked systematically, but donors' levels deeper than 0.1 eV were 0.4 eV from measured ones on average, and anion vacancies' 0.6 eV; formation energies were 0.5 eV off for Schottky and Frenkel pairs, nearly all in halides, and a like calculation of neutral oxygen vacancies was 0.8 eV off; those tests had no larger supercell."}, "notes": ["The remaining notes are on the crystal's structure and ground state.", "A real form can lie above another if it is made at high pressure or temperature. DFT can also misrank two forms, as r²SCAN puts rutile above anatase, and hcp Co above bcc.", "The gap in r²SCAN is typically 20 to 30% too narrow, by our tests."], "caution": "Some of these results are doubtful; see the notes after them.", "structure": {"cell": {"a": 6.654, "b": 6.696, "c": 9.274, "alpha": 69.76, "beta": 83.46, "gamma": 75.98}, "sites": [["Ca", "2i", 0.074, 0.4217, 0.3353], ["Ca", "2i", 0.2378, 0.2553, 0.0006], ["Ca", "2i", 0.4098, 0.768, 0.3525], ["Si", "2i", 0.0432, 0.0218, 0.6986], ["Si", "2i", 0.2704, 0.7737, 0.9844], ["Si", "2i", 0.3929, 0.6609, 0.7063], ["O", "2i", 0.0428, 0.7306, 0.4037], ["O", "2i", 0.1282, 0.6002, 0.0602], ["O", "2i", 0.1367, 0.0044, 0.8627], ["O", "2i", 0.1394, 0.1107, 0.2641], ["O", "2i", 0.2454, 0.9011, 0.6133], ["O", "2i", 0.2677, 0.471, 0.7432], ["O", "2i", 0.3858, 0.8434, 0.0947], ["O", "2i", 0.4124, 0.3836, 0.4058], ["O", "2i", 0.4537, 0.6899, 0.8648]], "relaxed_in": "r²SCAN", "starting_structure": "a measured one from the Crystallography Open Database"}, "values": {"host_band_gap_eV": 6.59, "stable_charges": [2, 1, 0, -1, -2, -3, -4], "further_charges_may_be_stable": true, "transition_levels": [{"charges": "+2/+1", "above_valence_band_eV": 1.06, "below_conduction_band_eV": 5.54}, {"charges": "+1/0", "above_valence_band_eV": 1.4, "below_conduction_band_eV": 5.19}, {"charges": "0/-1", "above_valence_band_eV": 2.51, "below_conduction_band_eV": 4.08}, {"charges": "-1/-2", "above_valence_band_eV": 3.66, "below_conduction_band_eV": 2.93}, {"charges": "-2/-3", "above_valence_band_eV": 4.13, "below_conduction_band_eV": 2.47}, {"charges": "-3/-4", "above_valence_band_eV": 4.31, "below_conduction_band_eV": 2.28}], "formation_energy_with_fermi_level_at_valence_band_top_eV": {"+2": 1.76, "+1": 2.81, "0": 4.22, "-1": 6.73, "-2": 10.39, "-3": 14.52, "-4": 18.83}, "formation_energy_with_fermi_level_in_mid_gap_eV": 3.43, "growth_for_these_energies": {"favours_the_defect": "most", "chemical_potentials_from_elements_at_0_K_eV": {"Si": -7.07}, "in_equilibrium_with": ["O₂ gas at 1000 K and 1 bar", "solid Ca₃Si₂O₇ from the Materials Project"]}, "opposite_growth": {"chemical_potentials_from_elements_at_0_K_eV": {"Si": 0.0}, "in_equilibrium_with": ["elemental Si"], "adds_to_formation_energy_eV": 7.07}, "unpaired_electrons": {"+2": 2, "+1": 3, "0": 2, "-1": 1, "-2": 0, "-3": 1, "-4": 0}, "capture_of_a_carrier": {"charge_before": -2, "captures": "hole", "zero_phonon_line_eV": 3.66, "relaxation_energy_eV": 1.65, "mean_phonon_energy_meV": 64, "huang_rhys_factor": 25.9, "classical_barrier_to_nonradiative_capture_eV": 0.61, "emission_peak_if_radiative_eV": 2.01, "emission_width_at_300_K_eV": 0.83}}, "ground_state": {"method": "r²SCAN", "program": "our DFT code", "energy_above_hull_meV_per_atom": 14, "magnetic_order": "none"}, "notes_on_the_results": {"notes": ["Charges from +2 to −4 were calculated, in a supercell of 90 atoms whose images lie 10.5 Å apart. There, at one mean-value k-point, away from Γ, VASP relaxed 203 defect structures with PBEsol, and then, with r²SCAN, the best at each charge that the defect held. A relaxation stops, often at its first step in the second functional, once it is predicted to gain under 4 meV more in the first or 8 meV in the second, and that gain is counted. One that runs out of steps may have up to 50 meV left. The size correction (after Kumagai and Oba) uses a static permittivity of 7.9 to 9.8 by axis. Each of three sites of Si had its own search through the charges. The numbers here are for the site Si2, on which the defect costs least in r²SCAN, to within 0.1 eV, in mid-gap.", "Aligned by the mean electrostatic potential, HSE06's valence-band top lies 0.81 eV below r²SCAN's, and its conduction-band bottom 0.24 eV above r²SCAN's, whose gap is 5.55 eV with the supercell's settings. Unless it is said below, a deep level stays put while those edges move, so its depth changes by that edge's shift.", "With r²SCAN, VASP also relaxed the states that are stable or nearly so in a larger supercell, of 180 atoms whose images lie 13.3 Å apart, and corrected them likewise. That changed their energies by −0.02 eV at +2, +0.02 eV at +1, +0.08 eV at 0, +0.02 eV at −1, −0.03 eV at −2, +0.49 eV at −3 and +0.61 eV at −4. The results include those changes, while the structures, the relaxation that follows a capture and any other state's energy are the first cell's. Counting from the valence-band top, the first cell alone gave (+2/+1) at 1.02 eV; (+1/0) at 1.34 eV; (0/−1) at 2.57 eV; (−1/−3) at 3.66 eV; (−3/−4) at 4.19 eV. A still larger cell might move (−2/−3) and (−3/−4) by up to as much again, either way.", "At a charge of −4, one Si atom nearby moves 1.0 Å, to lie between two empty sites, and then has 4 O at 1.60 to 1.68 Å. At a charge of −3, with one unpaired electron and 87% of the atoms' spin on one O, one Si atom nearby moves 1.0 Å, to lie between two empty sites, and then has 4 O at 1.60 to 1.68 Å. At a charge of −2, one O atom nearby moves 1.5 Å, and then has 1 O at 1.48 Å, while one other O atom moves 0.8 Å away from the site. At a charge of −1, with one unpaired electron and 96% of the atoms' spin on two O, one O atom nearby moves 1.4 Å, and then has 1 O at 1.35 Å, while 2 other O atoms move 0.7 to 0.8 Å away from the site. At a charge of 0, with two unpaired electrons and 86% of the atoms' spin on two O, one O atom nearby moves 1.4 Å, into the empty site, and then has 1 O at 1.26 Å.", "At a charge of −2 the defect can capture a hole from the valence-band top, which frees 3.66 eV. The atoms then move, by 3.3 amu^½ Å in mass-weighted distance, and give 1.65 eV to phonons, so the emission peaks at 2.01 eV. Of that relaxation, 0.41 eV is the correction for the cell's size, mostly for the ions' polarisation beyond it. The motion and its forces are only those within the cell. By the forces that set off that motion, the phonons' mean energy is 64 meV, and so the Huang–Rhys factor is 26. That makes the band 0.76 eV wide at half its height in the cold, and 0.83 eV at 300 K. The two states' parabolas cross 0.61 eV up, which is the classical barrier to capture without light. Any error in HSE06's gap passes into these energies. Stiff modes rule the phonons' mean energy, so the Huang–Rhys factor is a lower bound. The hole is taken from its band's edge, though by this method it first traps itself in this crystal, by 0.97 eV, which would lower the zero-phonon line by as much. In our tests in GaN, this method's emission peaks were 0.15 to 0.9 eV too low.", "At a charge of −2 at least one starting structure didn't settle, or rearranged the whole cell, and is left out. At a charge of −2 or above, the vacancy's holes can bond the anions around it in many ways. So further starting structures brought those anions together, or moved one towards the empty site. The most promising new structures, if any, were also relaxed in r²SCAN, and count where it finds them clearly lower. A still lower one isn't ruled out.", "The levels on the other sites are only for information, and are from r²SCAN's energies in the first supercell, counted from HSE06's valence-band top. On Si1 it costs 0.91 eV more in mid-gap, and has (+3/+2) at 0.21 eV; (+2/+1) at 1.01 eV; (+1/0) at 1.72 eV; (0/−1) at 2.18 eV; (−1/−3) at 3.44 eV; (−3/−4) at 4.16 eV. On Si3 it costs 0.22 eV more in mid-gap, and has (+3/+2) at 0.17 eV; (+2/+1) at 0.88 eV; (+1/0) at 1.50 eV; (0/−1) at 2.01 eV; (−1/−2) at 3.11 eV; (−2/−3) at 4.16 eV; (−3/−4) at 4.41 eV. Another site is within 0.1 eV of the cheapest somewhere in the gap, and its acceptor level may differ from the reported site's by over 0.25 eV, so the real crystal may have both sites' levels.", "O₂ is taken as no richer than at 1000 K and 1 bar, and all else is at 0 K. With the Fermi level less than 1.89 eV below the conduction-band bottom its energy is below zero, so it would form until it had pushed the Fermi level back.", "The size correction reaches 3.4 eV in the first supercell, so the energy at a charge of −3 and −4 is less sure. By this method, the last hole at a charge of +2 is bound hardly more deeply, if at all, than one that traps itself in the perfect crystal, which gains 0.97 eV with its self-interaction avoided. So it may belong or pass to the host, and that charge may not be stable. The charge −3 is stable by only 0.09 eV, which is within this method's error, so it may not be stable at all. Its structure at a charge of +2 and +1 isn't described here, and may differ by bonds that are broken or made. Each charge's spin was chosen at a k-point that splits degenerate levels, and in PBEsol unless another came close there, so a higher one may be the true one. Only the nearest neighbours are listed, so longer bonds may be left out. An element's sites are numbered in the order in which the structure lists them. HSE06 often makes so wide a gap too narrow, by a few tenths of an eV or, in the widest, by over 2 eV, so levels may lie further from one edge or both than is given, and one just inside the true gap may be missed. The edges' error also passes into the formation energies of charged states, and of those with a shallow or localised carrier.", "The remaining notes are on the crystal's structure and ground state.", "The crystal lies 14 meV per atom above another structure of this formula, a measured one (COD 9005777) in space group P-1 too but with its atoms arranged differently."]}, "run_times": {"this_property": ["Our DFT code, r²SCAN single point (30 atoms, 32 k-points): 10 s on 16 vCPUs (AMD EPYC).", "Our DFT code, HSE06 single point with band energies (30 atoms, 18 k-points, bands at 6 k-points): 2.8 min on 16 vCPUs (AMD EPYC).", "Our DFT code, r²SCAN single point with band energies (30 atoms, 60 k-points, bands at 4 k-points): 13 s on 16 vCPUs (AMD EPYC).", "Our DFT code, r²SCAN DFPT Γ-point phonons, permittivity and Born charges with their ground state (30 atoms, 32 k-points, further k-points of its own for the field's response): 1.9 min on 16 vCPUs (AMD EPYC).", "pydefect, finite-size charge corrections, 195 runs: 2 to 5 s each on 4 vCPUs, summing to 9.2 min.", "Its runs, timed or not, include those on the perfect crystal, and any on an element, but not those behind its hull of competing phases."]}}